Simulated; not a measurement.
{"formula": "Rb3Sc2US6", "space_group": "C2/m", "property": "electric field gradients and quadrupole couplings", "method": {"name": "r²SCAN+rVV10", "program": "dft", "known_error": "In our tests on 74 crystals, none a known magnet or with a U, 83 quadrupole couplings lay typically 10% from the measured ones, but small ones can be far off, and in four salts with nearly degenerate d orbitals Fe's Mössbauer splittings were mostly 1.6 to 3 times too large."}, "notes": ["The gradients are for atoms at rest. Vzz is the tensor's principal value of largest size. A coupling is the size of eQVzz/h, for the isotope's tabulated quadrupole moment Q (Stone, IAEA, INDC(NDS)-0833, 2021). A site's number counts its element's sites in the structure's order.", "Spin–orbit coupling is left out, which can move the gradients at and beside U. In our tests it moved some heavy elements' by next to nothing, and Bi's in Bi₂Se₃ by over half.", "The gradients are those of the magnetic state, whose order, uneven filling of the orbitals or slight distortion can give a site a gradient or an asymmetry that the structure's symmetry forbids. Where it makes a site's atoms differ, the largest is given. An NQR line leaves out the hyperfine field of that order, which would split it.", "The remaining notes are on the crystal's structure and ground state.", "A partly filled 5f shell has several states in r²SCAN, and a calculation can end in one that is up to 0.1 eV per atom above the lowest, with another gap and another ranking of the magnetic orders.", "The ground state's moments on uranium are the spins alone, without the orbital moments that spin–orbit coupling brings. The real moments on uranium, and their order, may be quite different, or they may vanish.", "r²SCAN puts the filled 5f levels of uranium too high and the empty ones too low, so the real gap may be much wider than r²SCAN's.", "r²SCAN+rVV10 can choose the wrong magnetic order, or give one to a crystal that really has none."], "caution": "The crystal's structure or ground state is in some doubt; see the notes after the results.", "structure": {"cell": {"a": 6.832, "b": 11.832, "c": 7.923, "beta": 106.74}, "sites": [["Rb", "2a", 0, 0, 0], ["Rb", "4g", 0, 0.3363, 0], ["Sc", "4h", 0, 0.1669, 0.5], ["U", "2d", 0, 0.5, 0.5], ["S", "4i", 0.2118, 0, 0.688], ["S", "8j", 0.2386, 0.3245, 0.6892]], "relaxed_in": "r²SCAN+rVV10", "starting_structure": "a calculated one from the Alexandria database"}, "values": {"sites": {"Rb1": {"Vzz_1e21_V_per_m2": -8.37, "asymmetry": 0.06, "isotope": "87Rb", "quadrupole_coupling_size_MHz": 27.0, "highest_NQR_line_MHz": 13.5}, "Rb2": {"Vzz_1e21_V_per_m2": -8.12, "asymmetry": 0.0, "isotope": "87Rb", "quadrupole_coupling_size_MHz": 26.2, "highest_NQR_line_MHz": 13.1}, "Sc": {"Vzz_1e21_V_per_m2": 0.39, "asymmetry": 0.17, "Vzz_axis": "at 53° to its shortest bond (to S)", "isotope": "45Sc", "quadrupole_coupling_size_MHz": 2.06, "highest_NQR_line_MHz": 0.44}, "U": {"Vzz_1e21_V_per_m2": null}, "S1": {"Vzz_1e21_V_per_m2": -2.07, "asymmetry": 0.39, "isotope": "33S", "quadrupole_coupling_size_MHz": 3.47, "highest_NQR_line_MHz": 1.78}, "S2": {"Vzz_1e21_V_per_m2": -2.07, "asymmetry": 0.35, "isotope": "33S", "quadrupole_coupling_size_MHz": 3.48, "highest_NQR_line_MHz": 1.77}}}, "ground_state": {"method": "r²SCAN+rVV10", "program": "dft", "energy_above_hull_meV_per_atom": 13, "magnetic_order": "ferromagnetic", "kind_of_order_is_decided_in_this_method": false}, "notes_on_the_results": {"notes": ["In 10²¹ V/m², Vzz comes out as +11.9 (asymmetry 0.05) at U. That isn't given as a value, since the f shell may be partly filled, and this calculation can't be relied on for which of its orbitals are filled.", "The remaining notes are on the crystal's structure and ground state.", "The magnetic order is undecided, since the lowest states are too close to rank with confidence."]}, "run_times": {"this_property": ["r²SCAN+rVV10 single point with electric field gradients, 2 runs (12 atoms, spin-polarised): 98 s (360 k-points) and 2.7 min (648 k-points) on 16 vCPUs (Intel Xeon)."]}}